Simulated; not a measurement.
{"material": "amorphous SiO₂/largely crystalline HfO₂ with an oxide layer of 50% Be and 50% Ce", "family": "dipole layers between amorphous silica and largely crystalline hafnia", "design": {"dopant": "Be", "codopant": "Ce", "share": 50}, "added_cations_1e14_per_cm2": {"Be": 3.63, "Ce": 3.63}, "method": "Learned potentials made this structure. NEP89 quenched the two films, and PET-MAD relaxed them, and then, with every mass set to 25 u, melted the middle of the stack at 5000 K, held it at 3200 K for 4.5 ps, cooled it to 1400 K in 9 ps and then to 100 K, and relaxed it. r²SCAN at 500 eV (PAW, Γ point, dipole correction) then relaxed it for up to 12 steps, towards 0.12 eV/Å. Atoms tagged 0 stayed where the potentials put them, and those tagged 2 moved as one body. The undoped stacks' and crystalline oxides' values were calculated beforehand in the DFT code, with the same PAW files. A threshold shift is the vacuum step of a blank, which is the same stack with a layer of HfO₂, less this stack's.", "check_against_measurements": "This method missed its check: for six elements, differences between mean shifts were 0.32 V off, where 0.25 was allowed and predicting no change gives 0.44. That supports a large change's direction, and not its size. The other quantities are unchecked. No measured shift was compared for Be. No measured shift was compared for Ce.", "limits": "There is no silicon channel, gate metal or fixed charge, and the layer was put at the interface by hand. The potentials have no explicit long-range electrostatics. PET-MAD's energies favour large dipoles more than r²SCAN's do, so it probably exaggerates differences between layers. The slab's free faces can set its gap. The melt's height is fixed by an assumed volume for each oxide, which the added thickness mostly repeats.", "note": "This is one small glass. Its step scatters from glass to glass by 0.6 to 1.2 V, depending on the layer, so only the mean of many is a prediction. A state's shares are as the DFT code divides it among the atoms, and another division would give other shares.", "zero_of_the_shifts": "The blank only adds HfO₂ to HfO₂, which should shift nothing, yet its vacuum step lies 0.26 ± 0.05 V from that of the stack with no layer, for an unknown cause. So the zero of these shifts is unsure by about that much, and those from the blank were mostly more negative than the measured ones.", "threshold_shift_of_all_cells_V": {"mean": -0.338, "standard_error": 0.061, "cells": 125, "mean_from_the_stack_with_no_layer": -0.088}, "r2SCAN": {"vacuum_step_hafnia_less_silica_eV": -1.281, "slab_gap_eV": 1.093, "highest_filled_state_shares": {"O": 0.95, "Si": 0.0, "Hf": 0.04, "Ce": 0.01, "Be": 0.0}, "lowest_empty_state_shares": {"O": 0.04, "Si": 0.0, "Hf": 0.0, "Ce": 0.96, "Be": 0.0}, "threshold_shift_V": -0.394, "largest_force_left_eV_per_angstrom": 0.053, "dopants": {"Be": {"effective_coordination_number": 3.2, "oxygen_bond_angstrom": 1.562, "share_of_its_oxygens_on_Si": 0.38, "share_of_its_oxygens_on_Hf": 0.54}, "Ce": {"effective_coordination_number": 5.1, "oxygen_bond_angstrom": 2.24, "share_of_its_oxygens_on_Si": 0.4, "share_of_its_oxygens_on_Hf": 0.75}}, "Si_O_Si_bridges": 38, "oxygens_on_one_Si": 20, "O_O_bonds": 0}, "structure_from_the_learned_potentials": {"cell_angstrom": [10.5, 10.5, 29.0], "elements": "O O O Si O O O Si Si Si O O O O Si O O O O O O O O O O Si Si O O O Si Si O Si O O Si O O O Si Si Si O Si O O Si O O O O O O O O Si O Si O O Si Si O Si O Si Si O Si O O O Hf O O Hf O O Hf O O O Hf O O Hf Hf Hf O O Hf Hf O O O Hf Hf O O O O O O O Hf O Hf Hf Hf O O O O O O O Hf O O Hf O O Hf O Hf O O O Hf Hf O Hf O O O O O O O O Hf Hf O Ce O O Be Ce O O O O Be O Ce Be O O O Ce Be O O", "tags": "10011101101011011000001010011010111000100000101001110010001011000011011122122111111212222111221121222212211112121222111122112111111121211222212111111111111111111111", "positions_angstrom": [[10.057, 5.148, 14.399], [8.244, 7.063, 5.493], [1.873, 1.411, 7.312], [1.274, 2.425, 18.332], [1.513, 5.05, 12.69], [2.439, 6.174, 10.457], [1.326, 9.439, 7.581], [5.856, 8.793, 10.989], [0.194, 3.048, 9.737], [7.905, 9.722, 8.788], [6.951, 2.572, 11.366], [9.821, 8.393, 6.771], [6.997, 9.721, 10.149], [0.217, 8.89, 14.071], [4.308, 3.884, 6.702], [10.217, 2.318, 11.113], [4.276, 3.782, 10.951], [9.495, 9.501, 9.118], [7.973, 9.884, 5.578], [5.726, 4.216, 5.978], [7.394, 2.097, 5.845], [3.8, 10.243, 7.806], [5.741, 7.359, 10.366], [7.485, 3.846, 7.895], [7.598, 5.593, 10.003], [7.238, 3.66, 6.282], [0.405, 1.994, 7.062], [9.675, 4.36, 9.676], [4.412, 9.486, 11.095], [1.698, 5.361, 8.048], [1.725, 8.93, 13.453], [2.68, 9.256, 8.429], [1.814, 3.388, 9.693], [3.061, 10.374, 11.229], [4.979, 4.016, 13.664], [7.784, 0.582, 7.908], [1.443, 4.853, 6.518], [3.001, 4.612, 6.007], [5.938, 9.654, 15.082], [8.394, 4.509, 5.503], [8.338, 4.94, 8.753], [3.43, 1.327, 7.702], [1.965, 6.646, 8.987], [0.536, 7.417, 9.044], [6.677, 9.86, 13.617], [4.382, 4.26, 8.305], [0.335, 2.301, 16.978], [0.031, 8.687, 8.174], [7.431, 8.528, 7.75], [2.284, 9.915, 9.868], [3.6, 1.321, 11.624], [4.015, 6.195, 12.678], [0.649, 3.451, 6.425], [0.347, 5.81, 5.714], [6.425, 0.816, 12.991], [4.195, 2.248, 6.614], [9.213, 5.822, 6.03], [9.158, 5.789, 7.656], [2.506, 6.182, 12.091], [9.852, 1.128, 6.181], [8.426, 3.548, 13.4], [9.174, 8.423, 13.93], [8.248, 0.815, 6.354], [3.086, 7.684, 8.369], [8.273, 8.459, 6.335], [10.147, 2.132, 8.457], [0.621, 1.233, 15.747], [3.526, 3.449, 9.582], [3.798, 1.894, 9.174], [5.331, 5.611, 13.429], [1.914, 10.096, 12.356], [2.196, 1.406, 15.408], [9.257, 0.983, 21.231], [5.333, 9.82, 21.932], [4.866, 2.698, 19.372], [4.06, 2.677, 23.129], [5.532, 6.14, 21.619], [2.573, 6.116, 19.266], [9.708, 7.826, 20.869], [3.882, 4.573, 19.068], [7.815, 9.339, 17.756], [3.667, 9.89, 17.356], [6.59, 5.713, 12.384], [2.953, 7.703, 22.876], [9.976, 9.952, 19.18], [1.165, 4.353, 21.436], [5.426, 2.607, 21.589], [7.887, 0.94, 22.767], [0.495, 6.35, 21.419], [9.115, 7.34, 12.704], [2.249, 7.682, 17.279], [7.864, 0.299, 19.227], [2.713, 4.356, 22.739], [3.514, 9.658, 23.324], [9.027, 3.78, 21.005], [7.462, 6.616, 20.472], [0.094, 2.551, 21.696], [4.188, 0.663, 18.861], [6.132, 8.089, 22.421], [6.981, 5.928, 23.116], [3.919, 4.26, 21.094], [6.447, 4.326, 21.212], [2.26, 3.711, 18.062], [8.847, 9.462, 22.73], [1.258, 8.298, 21.966], [9.056, 4.052, 18.998], [6.181, 0.813, 18.275], [3.922, 0.109, 15.47], [6.368, 2.798, 17.672], [8.108, 7.562, 22.291], [4.936, 9.49, 19.708], [9.256, 2.61, 23.249], [9.713, 4.607, 17.121], [1.582, 2.686, 23.301], [1.683, 6.112, 23.18], [1.237, 0.694, 21.761], [7.734, 9.191, 20.398], [8.678, 7.85, 19.076], [8.238, 2.199, 18.548], [5.164, 6.162, 19.471], [10.344, 9.79, 21.168], [3.986, 7.73, 21.218], [5.016, 7.452, 17.129], [6.839, 8.159, 16.486], [6.27, 10.497, 23.507], [5.075, 2.411, 12.32], [10.067, 1.842, 14.664], [2.181, 9.032, 19.541], [7.444, 6.799, 17.883], [3.759, 7.93, 18.923], [9.193, 3.557, 15.386], [2.117, 1.096, 18.611], [8.019, 4.254, 22.614], [0.381, 10.285, 16.324], [6.55, 0.879, 21.202], [10.193, 5.761, 19.481], [4.366, 1.654, 14.206], [6.78, 2.693, 23.097], [9.411, 5.986, 22.627], [3.936, 0.881, 21.253], [4.138, 5.968, 23.138], [1.113, 9.307, 17.893], [2.812, 1.077, 22.9], [10.27, 7.782, 17.768], [8.495, 1.662, 12.235], [2.844, 9.217, 14.585], [4.516, 1.893, 16.826], [5.028, 6.076, 16.387], [3.602, 3.348, 15.453], [1.879, 7.562, 12.64], [7.1, 4.447, 18.687], [4.752, 4.664, 17.106], [8.347, 9.845, 13.608], [6.716, 5.953, 19.051], [1.998, 4.838, 15.401], [1.016, 5.966, 17.498], [6.428, 6.129, 10.834], [8.336, 7.847, 15.188], [5.558, 6.221, 14.927], [7.375, 3.148, 16.009], [9.019, 5.305, 12.308], [1.087, 5.057, 14.166], [0.242, 2.738, 19.523], [6.306, 8.698, 12.57]]}, "structure_after_r2SCAN": {"cell_angstrom": [10.5, 10.5, 29.0], "elements": "O O O Si O O O Si Si Si O O O O Si O O O O O O O O O O Si Si O O O Si Si O Si O O Si O O O Si Si Si O Si O O Si O O O O O O O O Si O Si O O Si Si O Si O Si Si O Si O O O Hf O O Hf O O Hf O O O Hf O O Hf Hf Hf O O Hf Hf O O O Hf Hf O O O O O O O Hf O Hf Hf Hf O O O O O O O Hf O O Hf O O Hf O Hf O O O Hf Hf O Hf O O O O O O O O Hf Hf O Ce O O Be Ce O O O O Be O Ce Be O O O Ce Be O O", "tags": "10011101101011011000001010011010111000100000101001110010001011000011011122122111111212222111221121222212211112121222111122112111111121211222212111111111111111111111", "positions_angstrom": [[10.064, 4.992, 14.1], [8.244, 7.063, 5.493], [1.873, 1.411, 7.312], [1.227, 2.302, 17.986], [1.716, 4.875, 12.582], [2.519, 6.099, 10.388], [1.326, 9.439, 7.581], [5.821, 8.749, 10.902], [0.21, 3.054, 9.72], [7.905, 9.722, 8.788], [6.968, 2.481, 11.207], [9.821, 8.393, 6.771], [6.978, 9.71, 10.128], [0.214, 8.713, 13.93], [4.308, 3.884, 6.702], [10.248, 2.37, 11.117], [4.275, 3.782, 10.929], [9.495, 9.501, 9.118], [7.973, 9.884, 5.578], [5.726, 4.216, 5.978], [7.394, 2.097, 5.845], [3.8, 10.243, 7.806], [5.709, 7.33, 10.242], [7.485, 3.846, 7.895], [7.61, 5.604, 9.99], [7.238, 3.66, 6.282], [0.405, 1.994, 7.062], [9.666, 4.358, 9.675], [4.381, 9.439, 11.042], [1.698, 5.361, 8.048], [1.726, 8.79, 13.333], [2.68, 9.256, 8.429], [1.815, 3.396, 9.658], [3.046, 10.349, 11.2], [5.01, 3.993, 13.575], [7.784, 0.582, 7.908], [1.443, 4.853, 6.518], [3.001, 4.612, 6.007], [5.945, 9.579, 14.914], [8.394, 4.509, 5.503], [8.338, 4.94, 8.753], [3.43, 1.327, 7.702], [1.965, 6.646, 8.987], [0.536, 7.417, 9.044], [6.705, 9.779, 13.472], [4.382, 4.26, 8.305], [0.327, 2.241, 16.579], [0.031, 8.687, 8.174], [7.431, 8.528, 7.75], [2.255, 9.935, 9.843], [3.597, 1.287, 11.59], [4.094, 6.23, 12.618], [0.649, 3.451, 6.425], [0.347, 5.81, 5.714], [6.447, 0.731, 12.839], [4.195, 2.248, 6.614], [9.213, 5.822, 6.03], [9.158, 5.789, 7.656], [2.6, 6.091, 12.012], [9.852, 1.128, 6.181], [8.341, 3.455, 13.221], [9.173, 8.293, 13.705], [8.248, 0.815, 6.354], [3.086, 7.684, 8.369], [8.273, 8.459, 6.335], [10.147, 2.132, 8.457], [0.602, 1.095, 15.401], [3.523, 3.453, 9.559], [3.798, 1.894, 9.174], [5.386, 5.573, 13.339], [1.893, 10.019, 12.303], [2.176, 1.247, 15.065], [9.234, 0.826, 20.925], [5.31, 9.662, 21.626], [4.839, 2.551, 19.079], [4.036, 2.52, 22.824], [5.509, 5.983, 21.313], [2.53, 5.963, 19.012], [9.688, 7.672, 20.557], [3.85, 4.425, 18.79], [7.755, 9.146, 17.47], [3.615, 9.758, 17.097], [6.624, 5.675, 12.281], [2.93, 7.546, 22.57], [9.934, 9.804, 18.88], [1.142, 4.196, 21.13], [5.403, 2.45, 21.283], [7.863, 0.783, 22.462], [0.472, 6.192, 21.113], [9.125, 7.257, 12.442], [2.22, 7.56, 17.027], [7.819, 0.112, 18.934], [2.689, 4.199, 22.433], [3.49, 9.5, 23.018], [9.007, 3.619, 20.704], [7.441, 6.439, 20.153], [0.071, 2.394, 21.39], [4.133, 0.529, 18.602], [6.109, 7.931, 22.115], [6.958, 5.77, 22.811], [3.896, 4.103, 20.788], [6.424, 4.168, 20.906], [2.243, 3.563, 17.762], [8.824, 9.304, 22.424], [1.235, 8.141, 21.66], [8.998, 3.905, 18.714], [6.13, 0.637, 17.991], [3.929, -0.009, 15.261], [6.359, 2.6, 17.399], [8.084, 7.405, 21.985], [4.905, 9.345, 19.418], [9.232, 2.453, 22.943], [9.656, 4.483, 16.846], [1.558, 2.529, 22.996], [1.66, 5.954, 22.874], [1.214, 0.537, 21.455], [7.707, 9.019, 20.115], [8.642, 7.676, 18.774], [8.199, 2.028, 18.281], [5.14, 5.99, 19.173], [10.321, 9.633, 20.862], [3.963, 7.573, 20.912], [4.953, 7.339, 16.923], [6.788, 7.945, 16.206], [6.247, 10.34, 23.201], [5.114, 2.377, 12.212], [10.042, 1.691, 14.311], [2.139, 8.948, 19.265], [7.418, 6.597, 17.574], [3.709, 7.798, 18.671], [9.208, 3.397, 15.166], [2.041, 0.953, 18.243], [7.996, 4.096, 22.309], [0.316, 10.193, 16.056], [6.527, 0.722, 20.897], [10.148, 5.606, 19.183], [4.428, 1.612, 14.061], [6.757, 2.535, 22.792], [9.388, 5.829, 22.321], [3.913, 0.724, 20.948], [4.114, 5.811, 22.832], [1.08, 9.199, 17.612], [2.789, 0.919, 22.594], [10.242, 7.649, 17.479], [8.507, 1.54, 12.101], [2.873, 9.036, 14.438], [4.432, 1.752, 16.606], [4.993, 5.971, 16.2], [3.524, 3.231, 15.255], [1.866, 7.44, 12.492], [7.041, 4.27, 18.378], [4.676, 4.548, 16.807], [8.37, 9.743, 13.421], [6.688, 5.778, 18.759], [1.925, 4.758, 15.26], [0.985, 5.845, 17.246], [6.418, 6.144, 10.77], [8.31, 7.687, 14.917], [5.689, 6.206, 14.813], [7.402, 2.919, 15.745], [8.964, 5.193, 12.123], [1.106, 4.942, 13.97], [0.196, 2.6, 19.175], [6.291, 8.6, 12.465]]}, "run_times": ["melt and quench of 2 cells with the learned potential PET-MAD, 64 runs (164 atoms): 2,115 to 5,025 s each on 4 vCPUs (AMD EPYC, Intel Xeon).", "r²SCAN relaxation, 128 runs (164 atoms): 393 to 2,494 s each on 16 vCPUs (AMD EPYC, Intel Xeon).", "HSE06 single point, 4 runs (164 atoms): 397 to 763 s each on 16 vCPUs (AMD EPYC)."]}